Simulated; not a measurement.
{"property": "adsorption energy", "adsorbate": "NbCl5", "adsorbate_name": "niobium pentachloride", "adsorbate_formula": "Cl5Nb", "surface": "bare C54-TiSi₂(001)", "series": ["Adsorption of the compounds MCl5 on bare C54-TiSi₂(001), changing the central atom M", "Adsorption of NbCl5 on bare silicides and aluminides, changing the compound"], "definition": "The energy of the slab with one adsorbate, less those of the relaxed clean slab and the free adsorbate, so that a negative one means binding. It has no zero-point, thermal or spin–orbit term.", "method": "Plane-wave PAW DFT, with a dipole correction and Gaussian smearing of 0.2 eV, extrapolated to none. r²SCAN+rVV10 relaxed the slabs at a cutoff of 570 eV with a shifted 2×2 mesh, and their energies are single points with a Γ-centred 3×3 mesh. rev-vdW-DF2, vdW-DF2 and optB88-vdW each relaxed the lowest structure and its references again, with no search of its own (so a looser form may be lower in it) and with the slab scaled to its own lattice, at 510 eV (570 for vdW-DF2 and optB88-vdW). The free adsorbate is in a box, at Γ with 0.01 eV of smearing. The DFT code's cutoffs are the middle of a smooth edge, and its single points have its search for lower electronic states. The slab's runs have no spin, and that with the adsorbate was tested for a magnetic state.", "slab": "The slab was cut from the bulk crystal, with 4 atomic layers. The lowest 2 are held at the bulk's places. Its cell has 32 Ti and 64 Si, and one adsorbate on one side, which is 0.64 per nm².", "search": "The learned potential PET-MAD with D3 and another learned potential proposed poses from 208 starts and 48 further moves. DFT took a few steps in 7 trials, and went on to relax 4. The search was for the whole molecule, and didn't look for its reactions, whose products may lie much lower. Starts were put in contact, so a barrier may lie between the gas and a structure here.", "known_errors": "This sort of face wasn't checked against measurements. On others r²SCAN+rVV10 mostly bound small adsorbates too strongly, with mean errors of 23% for atoms, radicals and CO on bare metals, 31% for other molecules there and 41% on bare conducting compounds. Against the RPA on its own structures, on Cu, Ru, Mo and TiN, r²SCAN+rVV10 bound molecules more strongly by 0.42 eV on average (44%, in 38 cases), and atoms and radicals by 0.45 eV (12%, in 17). rev-vdW-DF2 did so by 21% and 13%. In 70 random cases, two searches that were at least as thorough as this one differed by over 0.05 eV in five (by up to 1.2 eV, or about 50%), and in a sixth only one of them found a minimum with the molecule whole. So a lower structure is missed in a few per cent or more. In 25 cases, 1.3 to 2 times the area moved the energy by 0.02 eV on average (1%), and 0.19 at most. On ten metallic faces two more held layers moved CO's and O's energies by 0.06 eV on average (2%), and by 0.13 at most.", "notes": ["This four-layer slab takes a slight (2×1) distortion, which is calculated and not a measured one.", "The energies here count from a higher, metastable form."], "adsorption_energy_eV": {"r²SCAN+rVV10": -5.8, "rev-vdW-DF2": -5.5, "vdW-DF2": null, "optB88-vdW": -5.51}, "why_null": {"vdW-DF2": "The slab doesn't keep its form in that functional, where atoms of the clean one moved by up to 1.0 Å."}, "agreement": "The 3 functionals agree on the sign. They span 0.30 eV, or 5% of r²SCAN+rVV10's value.", "log10_of_the_desorption_rate_per_s": {"about": "Only an estimate, which takes the binding energy for the barrier. Its prefactor of 1e16 per second is assumed, and could be off by two or three powers of ten. Each 0.1 eV of error in the energy is about another, and r²SCAN+rVV10 mostly binds too strongly, so the true rate is probably higher, and may lie outside the range. A reaction may come first.", "150 °C": {"r²SCAN+rVV10": -53, "range_over_the_functionals": [-53, -50]}, "300 °C": {"r²SCAN+rVV10": -35, "range_over_the_functionals": [-35, -32]}}, "in_r²SCAN+rVV10": {"geometry": {"about": "A bond here is a distance within 0.4 Å of the sum of two covalent radii, or 0.3 Å with H.", "binding": "4 of its Cl are each bonded to 1 Ti of the surface; its Nb is bonded to 2 Si and 2 Ti of the surface.", "bonds_to_the_surface": {"adsorbate Cl (which had bonds to 1 Nb) to surface Ti": {"ang": [2.37, 2.37, 2.58, 2.59], "bond_index_ICOBI": [0.52, 0.52, 0.38, 0.37]}, "adsorbate Nb (which had bonds to 5 Cl) to surface Si": {"ang": [2.55, 2.55], "bond_index_ICOBI": [0.6, 0.61]}, "adsorbate Nb (which had bonds to 5 Cl) to surface Ti": {"ang": [3.14, 3.14], "bond_index_ICOBI": [0.32, 0.32]}}, "height_of_its_lowest_Nb_over_the_outermost_Si_and_Ti_ang": 2.16, "its_most_changed_bonds_free_and_adsorbed_ang": {"Nb–Cl": [[2.324, 2.71], [2.324, 2.705], [2.272, 2.466], [2.273, 2.466]]}, "largest_move_in_the_slab_but_for_H_ang": {"Si": 0.31}, "shortest_distance_to_its_periodic_images_ang": 7.46}, "parts_of_the_energy_eV": {"straining_the_slab": 0.55, "straining_the_adsorbate": 3.66, "joining_the_two_in_those_shapes": -10.01}, "rVV10's_term_within_the_whole_eV": -0.68, "bader_charges_e": {"net_on_the_adsorbate's_atoms": -1.57, "at_its_closest_bonds_before_and_after": {"surface Si": [-0.66, -0.51], "adsorbate Nb (which had bonds to 5 Cl)": [2.41, 1.62], "adsorbate Cl (which had bonds to 1 Nb)": [-0.47, -0.63], "surface Ti": [1.23, 1.37]}}, "dipole_of_the_free_adsorbate_debye": 0.01, "work_function_clean_and_covered_eV": [3.84, 5.18], "d_band_centre_of_the_clean_site_from_the_fermi_level_eV": {"Ti": 0.96}, "vibrations": {"about": "Harmonic and unscaled. The slab is fixed but for atoms bonded to the adsorbate (unless 6.5 or more times as heavy as their partner), so some modes are partly the slab's. The zero-point change is with all of it fixed. The adsorbed list has only modes with over 12% of their kinetic energy on the adsorbate, so it may lack the Nb–Si and Nb–Ti stretching against the surface, in which mostly the slab's lighter atom moves. Modes against the surface are rough, and those under 100 cm⁻¹ aren't listed.", "free_per_cm": [433, 431, 396, 392, 320, 182, 182, 176, 147, 147], "adsorbed_per_cm": [418, 355, 355, 333, 272, 252, 243, 234, 221, 206, 206, 182, 169, 166, 162, 144, 134, 132, 128, 115, 113, 100], "change_of_zero_point_energy_on_adsorption_eV": 0.01}, "other_relaxed_structures": [{"binding": "It is split into Cl4Nb (bonded to the surface's Si and Ti) and Cl (bonded to the surface's Ti). Within the adsorbate 1 Nb–Cl bond opened.", "energy_from_the_same_zero_eV": -5.61}], "structure": {"about": "In Å, from the slab's nearest atom, with z along the outward normal.", "cell_ang": [[12.547, 0.0, 0.0], [-1.763, 12.492, 0.0], [0.0, 0.0, 27.0]], "adsorbate": ["Nb -0.45 -2.31 2.08", "Cl 0.08 0.08 2.36", "Cl -0.97 -4.70 2.36", "Cl -0.45 -2.31 4.49", "Cl -3.06 -1.61 2.28", "Cl 2.16 -3.00 2.28"], "nearest_atoms_of_the_slab": ["Ti 0.00 0.00 0.00", "Ti -0.90 -4.62 0.00", "Si 0.85 -2.46 -0.11", "Si -1.75 -2.16 -0.11", "Ti 3.51 -3.07 0.07", "Ti -4.41 -1.55 0.07", "Si 1.83 -5.36 -0.16", "Si -2.74 0.75 -0.16", "Si 2.77 -0.59 -0.16", "Si -3.67 -4.03 -0.16", "Si 1.69 2.25 -0.13", "Si -2.59 -6.86 -0.13", "Si -0.02 -7.31 -0.06", "Si -0.88 2.69 -0.06"]}}, "as_the_other_functionals_relaxed_it": {"rev-vdW-DF2": {"lattice_longer_by_percent": 0.6, "bond_from_its_Cl_to_Ti_ang": 2.37}, "optB88-vdW": {"lattice_longer_by_percent": 1.0, "bond_from_its_Cl_to_Ti_ang": 2.38}}, "orbital_levels_from_the_vacuum_eV": {"about": "An empty level within 1.2 eV of the vacuum is left out.", "r²SCAN+rVV10": {"free_adsorbate": {"highest_filled": -8.13, "lowest_empty": -4.95}}}, "runs_below": "They are those on the slab with its adsorbate, and any that ran out of memory. The references' had like inputs, and are left out with their warnings. The first steps were stopped after six on purpose, which the DFT code can call a failure.", "run_times": ["relaxations with a learned potential, and not DFT (102 atoms): 32 s on one shared H100.", "search for poses with the learned potential PET-MAD-S 1.6.0 and D3 (102 atoms): 1,306 s on 16 vCPUs (AMD EPYC).", "r²SCAN+rVV10 first steps from several poses in the DFT code, 2 runs (102 atoms): 562 to 1,717 s each on 8 vCPUs (AMD EPYC, Intel Xeon).", "r²SCAN+rVV10 relaxation, 4 runs (102 atoms): 181 to 447 s each on 8 vCPUs (AMD EPYC, Intel Xeon).", "r²SCAN+rVV10 forces at displaced structures, for vibrations, in the DFT code (102 atoms): 7,454 s on 8 vCPUs (Intel Xeon).", "r²SCAN+rVV10 single point (102 atoms): 819 s on 32 vCPUs (AMD EPYC).", "r²SCAN+rVV10 single point (102 atoms): 207 s on 16 vCPUs (AMD EPYC).", "rev-vdW-DF2 relaxation (102 atoms): 209 s on 8 vCPUs (AMD EPYC).", "rev-vdW-DF2 single point (102 atoms): 66 s on 16 vCPUs (Intel Xeon).", "vdW-DF2 relaxation (102 atoms): 277 s on 8 vCPUs (AMD EPYC).", "vdW-DF2 single point (102 atoms): 137 s on 16 vCPUs (Intel Xeon).", "optB88-vdW relaxation (102 atoms): 339 s on 8 vCPUs (Intel Xeon).", "optB88-vdW single point (102 atoms): 225 s on 16 vCPUs (Intel Xeon)."]}